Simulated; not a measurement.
{"formula": "Ca2TlN", "space_group": "Cmcm", "property": "Bader charges", "method": {"name": "r²SCAN, with Bader's analysis of the density", "program": "our DFT code", "known_error": "In our tests on over 100 crystals, our DFT code's and VASP's mean charges of an element differed by 0.01 e in the median, and by about 0.3 e at most, in perchlorates, where our DFT code's match a calculation with all the electrons."}, "notes": ["A Bader charge is not an oxidation state: in a salt it's usually smaller, and in an alloy it also counts how the atoms share the space.", "Our own script averages the atoms' charges, and gives any maximum of the density on a bond between two like atoms of a non-metal or metalloid to those atoms.", "Electrons between the atoms, as in an electride, count as an atom's unless the density has a maximum there.", "The values leave out spin–orbit coupling."], "values": {"mean_charges_e": {"Ca": 1.38, "Tl": -0.74, "N": -2.01}, "mean_basin_volumes_Å3": {"Ca": 14.6, "Tl": 38.7, "N": 20.8}}, "structure": {"cell": {"a": 3.502, "b": 20.268, "c": 4.997}, "sites": [["Ca", "4c", 0, 0.1217, 0.25], ["Ca", "4c", 0, 0.2808, 0.25], ["Tl", "4c", 0, 0.4573, 0.25], ["N", "4c", 0, 0.6995, 0.25]], "relaxed_in": "r²SCAN", "starting_structure": "a calculated one, made by putting other elements into a structure from the Materials Project or the Crystallography Open Database and relaxing it with the learned potential PET-OMat"}, "ground_state": {"method": "r²SCAN", "program": "our DFT code", "energy_above_hull_meV_per_atom": 0, "magnetic_order": "none"}, "run_times": {"this_property": ["Our DFT code, r²SCAN single point with Bader charges (8 atoms, 560 k-points): 34 s on 4 vCPUs (Intel Xeon)."]}}